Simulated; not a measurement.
{"material": "monolayer PtTe₂ on AuIn₂(111)", "family": "contacts to monolayer semiconductors", "design": {"channel": "1T-PtTe2", "contact": "AuIn2", "face": null}, "system": "monolayer PtTe₂ on AuIn₂(111)", "channel": "PtTe₂", "contact": "AuIn₂", "contact_structure": "fluorite", "contact_face": "(111)", "method": "One unstrained sheet on a slab of the contact, relaxed in r²SCAN+rVV10 by our DFT code, with 0.1 eV of Gaussian smearing, from a structure that the learned potential PET-MAD had chosen and relaxed. The free sheet's HSE06 band edges, with spin–orbit shifts from r²SCAN in VASP, are placed by the electrostatic potential at the sheet's innermost atoms. The values are the cells' weighted mean.", "check_against_measurements": {"summary": "Against published spectra of 18 monolayers on clean conductors (such as those of Bruix et al.), hole barriers were 0.20 eV off (root mean square, and 0.64 at worst), and the change from one channel to another 0.13 eV off, while three monolayer transistors' electron barriers (Xing et al. and Liu et al.) were 0.16 to 0.63 eV under the calculated ones. The change from one contact to another is much less sure: in those spectra it was 0.23 eV off, no better than predicting no change (0.20), and in devices, mostly of thicker flakes that were calculated as one sheet, it was 0.34 eV off against 0.42, a gain that rests on one laboratory's series, with only 5 of 14 large calculated changes measured at half their size or more. One more measured contact gave no result, as its relaxation didn't settle. A later comparison, with one spectrum each of MoSSe, WSSe, PtTe₂, phosphorene, arsenene and PbI₂ (such as that of Sakano et al.), was worse: their hole barriers were 0.38 eV off (0.73 for phosphorene), and a change of channel 0.41 eV, against 0.73 for predicting none. Beyond those, only the dichalcogenides of Mo and W, PtSe₂, InSe and GaSe were compared. The other properties, the metallic compounds and most of the other contacts weren't.", "properties": {"electron barrier": {"bar": "missed, with an error of 0.23 eV in a change of contact in spectra, against 0.20 for predicting no change, though it met the bar in devices and, over all the spectra, for a change of channel", "least_change_taken_as_resolved": "0.45 eV"}, "hole barrier": {"bar": "missed, with an error of 0.23 eV in a change of contact in spectra, against 0.20 for predicting no change, though it met the bar in devices and, over all the spectra, for a change of channel", "least_change_taken_as_resolved": "0.45 eV"}}, "failed": {"a barrier's change between two contacts, against spectra": "an error in a change of 0.23 eV, against a bar of 0.40 and 0.20 for predicting no change, though it beat that against devices"}}, "limits": "This is an ideal, clean and static contact to an undoped sheet, unlike a metal that is evaporated straight onto one. The free sheet's edges are moved rigidly, which leaves out the contact's screening of the gap and the mixing of their states. Barriers read from transistors can be far lower. Only pure Fe, Co and Ni have spin, and no charge density wave is looked for, though a contact's free top layer can relax into one. The sheet can shift one thin slab's work function by up to about 0.3 eV.", "caution": "Some of these results are doubtful; see the notes after them.", "definitions": "The electron barrier is the sheet's conduction edge less the Fermi level, and the hole barrier the Fermi level less its valence edge. The spacing is between the two facing planes of atoms. The work of separation parts the two without letting either relax.", "free_sheet": {"structure": "1T", "lattice_A": [3.959, 3.959], "ionisation_energy_eV": 4.578, "electron_affinity_eV": 3.926}, "values": {"electron_barrier_eV": 0.673, "hole_barrier_eV": -0.022, "work_function_of_slab_underside_eV": 4.191, "vacuum_level_change_on_adding_sheet_eV": 0.312, "rigid_work_of_separation_J_per_m2": 0.612, "spacing_between_outer_planes_A": 2.685}, "cells": [{"contact_thickness": "9 planes", "contact_strains": [-0.0098, -0.0098], "area_A2": 54.28, "weight": 0.5, "values": {"electron_barrier_eV": 0.677, "hole_barrier_eV": -0.026, "work_function_of_slab_underside_eV": 4.17, "vacuum_level_change_on_adding_sheet_eV": 0.33, "rigid_work_of_separation_J_per_m2": 0.612, "spacing_between_outer_planes_A": 2.671}, "largest_force_eV_per_A": 0.013, "structure_from_learned_potential": {"cell_A": [[7.917, 0.0, 0.0], [-3.959, 6.856, 0.0], [0.0, 0.0, 29.211]], "symbols": ["Te", "Pt", "Te", "Te", "Pt", "Te", "Te", "Pt", "Te", "Te", "Pt", "Te", "In", "In", "In", "Au", "Au", "Au", "In", "In", "In", "In", "In", "In", "Au", "Au", "Au", "In", "In", "In", "In", "In", "In", "Au", "Au", "Au", "In", "In", "In"], "positions_A": [[0.883, 0.196, 22.192], [0.865, 2.471, 20.751], [2.868, 1.339, 19.331], [-1.126, 3.599, 22.2], [-1.114, 5.892, 20.77], [0.845, 4.759, 19.367], [4.841, 0.18, 22.211], [4.815, 2.475, 20.774], [6.822, 1.305, 19.314], [2.831, 3.619, 22.209], [2.867, 5.904, 20.766], [4.833, 4.77, 19.296], [0.036, -0.054, 16.765], [3.952, 2.315, 16.675], [-0.009, 4.576, 16.578], [2.655, 4.584, 15.657], [-1.329, 6.862, 15.661], [-1.323, 2.272, 15.694], [1.32, 2.286, 14.71], [-2.639, 4.571, 14.71], [1.32, 6.856, 14.71], [2.639, 4.571, 12.805], [2.639, 0.0, 12.805], [-1.32, 2.286, 12.805], [1.32, 2.286, 11.83], [-2.639, 4.571, 11.83], [1.32, 6.856, 11.83], [0.0, 0.0, 10.791], [3.959, 2.286, 10.791], [0.0, 4.571, 10.791], [1.32, 2.286, 8.939], [5.278, 4.571, 8.939], [5.278, 0.0, 8.939], [0.0, 0.0, 7.879], [3.959, 2.286, 7.879], [0.0, 4.571, 7.879], [2.639, 4.571, 7.0], [2.639, 0.0, 7.0], [-1.32, 2.286, 7.0]]}, "structure_after_dft": {"cell_A": [[7.917, 0.0, 0.0], [-3.959, 6.856, 0.0], [0.0, 0.0, 29.211]], "symbols": ["Te", "Pt", "Te", "Te", "Pt", "Te", "Te", "Pt", "Te", "Te", "Pt", "Te", "In", "In", "In", "Au", "Au", "Au", "In", "In", "In", "In", "In", "In", "Au", "Au", "Au", "In", "In", "In", "In", "In", "In", "Au", "Au", "Au", "In", "In", "In"], "positions_A": [[0.86, 0.214, 22.056], [0.828, 2.487, 20.63], [2.845, 1.349, 19.252], [-1.153, 3.608, 22.082], [-1.129, 5.896, 20.669], [0.827, 4.776, 19.282], [4.828, 0.171, 22.101], [4.78, 2.477, 20.702], [6.773, 1.329, 19.232], [2.787, 3.632, 22.091], [2.85, 5.914, 20.655], [4.816, 4.765, 19.23], [0.06, -0.047, 16.682], [3.941, 2.314, 16.576], [-0.016, 4.569, 16.477], [2.649, 4.59, 15.625], [-1.322, 6.86, 15.608], [-1.325, 2.26, 15.67], [1.32, 2.286, 14.734], [-2.639, 4.571, 14.734], [1.32, 6.856, 14.734], [2.639, 4.571, 12.799], [2.639, 0.0, 12.799], [-1.32, 2.286, 12.799], [1.32, 2.286, 11.895], [-2.639, 4.571, 11.895], [1.32, 6.856, 11.895], [0.0, 0.0, 10.884], [3.959, 2.286, 10.884], [0.0, 4.571, 10.884], [1.32, 2.286, 9.022], [5.278, 4.571, 9.022], [5.278, 0.0, 9.022], [0.0, 0.0, 8.052], [3.959, 2.286, 8.052], [0.0, 4.571, 8.052], [2.639, 4.571, 7.075], [2.639, 0.0, 7.075], [-1.32, 2.286, 7.075]]}}, {"contact_thickness": "12 planes", "contact_strains": [-0.0098, -0.0098], "area_A2": 54.28, "weight": 0.5, "values": {"electron_barrier_eV": 0.668, "hole_barrier_eV": -0.017, "work_function_of_slab_underside_eV": 4.212, "vacuum_level_change_on_adding_sheet_eV": 0.294, "rigid_work_of_separation_J_per_m2": 0.612, "spacing_between_outer_planes_A": 2.7}, "largest_force_eV_per_A": 0.018, "structure_from_learned_potential": {"cell_A": [[7.917, 0.0, 0.0], [-3.959, 6.856, 0.0], [0.0, 0.0, 33.072]], "symbols": ["Te", "Pt", "Te", "Te", "Pt", "Te", "Te", "Pt", "Te", "Te", "Pt", "Te", "In", "In", "In", "Au", "Au", "Au", "In", "In", "In", "In", "In", "In", "Au", "Au", "Au", "In", "In", "In", "In", "In", "In", "Au", "Au", "Au", "In", "In", "In", "In", "In", "In", "Au", "Au", "Au", "In", "In", "In"], "positions_A": [[0.912, 7.069, 26.072], [0.886, 9.366, 24.638], [2.893, 8.199, 23.172], [-1.1, 10.515, 26.071], [-1.062, 12.797, 24.624], [0.905, 11.66, 23.156], [4.869, 7.09, 26.052], [4.852, 9.364, 24.611], [6.859, 8.231, 23.198], [2.862, 10.49, 26.061], [2.874, 12.783, 24.631], [4.831, 11.65, 23.225], [0.042, -0.054, 20.628], [3.951, 2.316, 20.531], [-0.012, 4.575, 20.445], [2.654, 4.586, 19.519], [-1.327, 6.862, 19.52], [-1.322, 2.27, 19.556], [1.32, 2.286, 18.58], [-2.639, 4.571, 18.58], [1.32, 6.856, 18.58], [2.639, 4.571, 16.663], [2.639, 0.0, 16.663], [-1.32, 2.286, 16.663], [1.32, 2.286, 15.705], [-2.639, 4.571, 15.705], [1.32, 6.856, 15.705], [0.0, 0.0, 14.667], [3.959, 2.286, 14.667], [0.0, 4.571, 14.667], [1.32, 2.286, 12.833], [5.278, 4.571, 12.833], [5.278, 0.0, 12.833], [0.0, 0.0, 11.81], [3.959, 2.286, 11.81], [0.0, 4.571, 11.81], [2.639, 4.571, 10.799], [2.639, 0.0, 10.799], [-1.32, 2.286, 10.799], [0.0, 0.0, 8.935], [3.959, 2.286, 8.935], [0.0, 4.571, 8.935], [2.639, 4.571, 7.876], [2.639, 0.0, 7.876], [-1.32, 2.286, 7.876], [1.32, 2.286, 7.0], [5.278, 4.571, 7.0], [5.278, 0.0, 7.0]]}, "structure_after_dft": {"cell_A": [[7.917, 0.0, 0.0], [-3.959, 6.856, 0.0], [0.0, 0.0, 33.072]], "symbols": ["Te", "Pt", "Te", "Te", "Pt", "Te", "Te", "Pt", "Te", "Te", "Pt", "Te", "In", "In", "In", "Au", "Au", "Au", "In", "In", "In", "In", "In", "In", "Au", "Au", "Au", "In", "In", "In", "In", "In", "In", "Au", "Au", "Au", "In", "In", "In", "In", "In", "In", "Au", "Au", "Au", "In", "In", "In"], "positions_A": [[0.912, 7.058, 26.004], [0.874, 9.36, 24.6], [2.868, 8.2, 23.142], [-1.116, 10.508, 25.994], [-1.062, 12.794, 24.572], [0.903, 11.65, 23.137], [4.865, 7.098, 25.97], [4.837, 9.369, 24.54], [6.85, 8.233, 23.161], [2.855, 10.496, 25.982], [2.873, 12.783, 24.576], [4.831, 11.66, 23.186], [0.06, -0.051, 20.552], [3.941, 2.315, 20.446], [-0.026, 4.572, 20.373], [2.642, 4.589, 19.465], [-1.321, 6.858, 19.445], [-1.327, 2.266, 19.497], [1.32, 2.286, 18.543], [-2.639, 4.571, 18.543], [1.32, 6.856, 18.543], [2.639, 4.571, 16.632], [2.639, 0.0, 16.632], [-1.32, 2.286, 16.632], [1.32, 2.286, 15.688], [-2.639, 4.571, 15.688], [1.32, 6.856, 15.688], [0.0, 0.0, 14.702], [3.959, 2.286, 14.702], [0.0, 4.571, 14.702], [1.32, 2.286, 12.838], [5.278, 4.571, 12.838], [5.278, 0.0, 12.838], [0.0, 0.0, 11.88], [3.959, 2.286, 11.88], [0.0, 4.571, 11.88], [2.639, 4.571, 10.864], [2.639, 0.0, 10.864], [-1.32, 2.286, 10.864], [0.0, 0.0, 9.009], [3.959, 2.286, 9.009], [0.0, 4.571, 9.009], [2.639, 4.571, 8.022], [2.639, 0.0, 8.022], [-1.32, 2.286, 8.022], [1.32, 2.286, 7.017], [5.278, 4.571, 7.017], [5.278, 0.0, 7.017]]}}], "notes_on_the_results": {"known_limit": "For monolayer PtTe₂ on AuIn₂(111), the barriers depend on where in the sheet its HSE06 edges are lined up. If r²SCAN+rVV10's potential is read at the face that is away from the contact, in place of the innermost atoms, the electron barrier is about 0.14 eV lower, and the hole barrier as much higher, which is 21% of the sheet's gap. Which reading is the better is untested here, so that is an uncertainty, and not a correction. Both come from the same runs of our DFT code, and differ because the contact doesn't shift the potential evenly through the sheet.", "notes": ["some of the sheet's atoms lie about a bond's length from the contact's, so mixed states may lie in its gap"]}, "run_times": ["starting structure from the learned potential PET-MAD, 2 runs (39 to 48 atoms): 29 to 33 s each on 16 vCPUs (AMD EPYC).", "r²SCAN+rVV10 relaxation in our DFT code, 2 runs (39 to 48 atoms): 157 to 472 s each on 16 vCPUs (AMD EPYC, Intel Xeon).", "r²SCAN+rVV10 single point in our DFT code, 2 runs (39 to 48 atoms): 141 to 172 s each on 16 vCPUs (AMD EPYC).", "r²SCAN+rVV10 single points on the whole and its two parts in our DFT code, 2 runs (39 to 48 atoms): 74 to 90 s each on 16 vCPUs (AMD EPYC)."]}